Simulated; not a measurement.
{"subject": "Diffusion of one Mg adatom on Co(10-10)", "series": ["Adatoms on Co(10-10), in which the adatom changes", "Mg adatoms on metals' hcp (10-10) faces, in which the substrate's metal changes"], "substrate": "The cell has Co₆₄ and one adatom, in 10.06 × 8.18 Å at 90°, and is 23.1 Å high. It was cut from the hcp crystal (a = 2.516 Å in RPBE, and r²SCAN+rVV10's c/a of 1.626), with close-packed rows along x, and its lowest 24 atoms are held. In RPBE the slab's moments of over 0.3 μB are all parallel. The clean slab was relaxed in each semilocal method, also from one random shake, which found nothing lower by over 0.02 eV. No other reconstruction was tried, whatever the real face does.", "method": {"RPBE": "Plane-wave PAW in the DFT code, with a cutoff of 420 eV (the middle of a smooth one), 3 × 4 k-points shifted off Γ, Gaussian smearing of 0.15 eV extrapolated to zero, and a dipole correction. Spin is collinear, with a free moment. Each site and saddle is converged to 0.03 eV/Å on DFT's own forces, and each saddle's DFT curvature along its path is negative or nearly zero, unless a doubt says otherwise. Forces had an SCF tolerance of 1e-6 eV an atom, which is looser than the default. Each energy had the default, and the program's search for lower electronic states. In a magnetic slab that search keeps the order of the slab's moments.", "r²SCAN+rVV10": "Converged in the same way at its own lattice constant (-2.1%), with a cutoff of 510 eV. Its points began at RPBE's, and it had no search of its own for other sites or paths.", "search": "The learned potential PET-OMat-S v1.0.0, corrected to this case's 26 RPBE points, proposed the structures. From 8 unlike places it found 2 sites and traced 2 paths between sites, and 1 exchange with one surface atom, of which DFT followed the lowest if it came within about 0.6 eV of the hops. Every energy here is DFT's, but which sites a saddle joins, and the stability of each point in other directions, rest on that corrected potential. An exchange that DFT didn't follow can still end far below the adatom's lowest site.", "left_out": "The energies have no zero-point or thermal part, and no spin–orbit coupling. The cell is neutral, and the surface has no defects but those named."}, "known_errors": ["Against 87 measured barriers on flat faces, mostly of metals, r²SCAN+rVV10's median error is 26% (0.08 eV), more often too high than too low, which misses our mark of 20%. Between cases that share an adatom or a substrate and differ by over 0.1 eV, it has the right order in 169 of 186 pairs, with a mean error of 47% of the mean difference. The measurements have errors too, and those of different laboratories sometimes differ severalfold. On the 67 that all three have, the median errors are 25% in r²SCAN+rVV10, 26% in PBEsol and 19% in RPBE.", "Against 26 measured adsorption energies of metal atoms, nearly all on metals, r²SCAN+rVV10's median error is 26% (0.53 eV; always guessing the measured median gives 15%), and it binds too strongly in 21. That misses our mark of 10%.", "A harder search from other starts, begun on another potential, was made for 24 random cases of this sort. It changed none of 31 barriers by over 0.03 eV, and 2 more had a value in only one of the searches. Rearranged structures are only met by chance, and it met one over 0.1 eV below the usual search's lowest in 1 of those cases. In one its lowest site was 1.6 eV (20%) higher.", "In 15 random cases on flat metals, two more layers with a finer k-mesh and more vacuum changed barriers by a mean of 0.01 eV (2% of their mean size) and at most 0.03 eV, and adsorption energies by a mean of 0.04 eV (1% or less of their mean size) and at most 0.14 eV. In 1 case the larger cell gave no barrier. In one more the two cells' lowest sites were unlike structures, 2.8 eV apart.", "In 11 random cases on flat metals, a wider cell changed barriers by a mean of 0.01 eV (3% of their mean size) and at most 0.07 eV, and adsorption energies by a mean of 0.04 eV (1% of their mean size) and at most 0.11 eV. In one more the two cells' lowest sites were unlike structures, 1.1 eV apart."], "meanings": "An adsorption energy is from the clean slab and the free atom, and is negative where the atom binds. A barrier for hopping is the highest saddle on the lowest route that was found from the adatom's lowest site to a copy of it, less that site's energy. A structure counts as rearranged, and not as a site, if an atom of the slab has left its place, or if the adatom lies over 2 Å below where it would touch the slab from above (by covalent radii).", "energies_eV": {"barrier for hopping, in the easiest direction": {"RPBE": 0.057, "r²SCAN+rVV10": 0.044}, "barrier for hopping, in any other direction": {"RPBE": 0.673, "r²SCAN+rVV10": 0.732}, "adsorption energy": {"RPBE": -1.883, "r²SCAN+rVV10": -2.523}}, "rates_per_second": {"about": "At 25, 100, 250 and 400 °C, for crossing one copy of that saddle from the site that its barrier counts from, by transition-state theory with no tunnelling or recrossing. Every method takes RPBE's prefactors, which treat the adatom alone, on a held slab, as a quantum harmonic oscillator. The prefactors haven't been checked against measurements, and an error of 0.1 eV in a barrier changes a rate 49-fold at 25 °C and 5.6-fold at 400 °C.", "hopping, in the easiest direction": {"prefactor": "2.9e12, 2.9e12, 2.9e12, 2.9e12 (from vibrations of 2.2, 4.3 and 7.3 THz at the site, and 3.2 and 7.6 THz across the saddle)", "RPBE": "3.2e11, 4.9e11, 8.2e11, 1.1e12", "r²SCAN+rVV10": "5.3e11, 7.4e11, 1.1e12, 1.4e12"}, "hopping, in any other direction": {"prefactor": "4.1e12, 4.0e12, 4.0e12, 4.0e12 (from vibrations of 2.2, 4.3 and 7.3 THz at the site, and 2.8 and 6.3 THz across the saddle)", "RPBE": "1.7e1, 3.3e3, 1.3e6, 3.6e7", "r²SCAN+rVV10": "1.7e0, 5.2e2, 3.6e5, 1.3e7"}}, "routes_in_RPBE": {"barrier for hopping, in the easiest direction": "The route runs along the close-packed rows. On the corrected potential the route has 1 move, of 2.5 Å, and advances by (2.5, 0.0) Å.", "barrier for hopping, in any other direction": "The route runs across the close-packed rows. On the corrected potential the route has 2 moves, of 2.6 and 2.3 Å, and advances by (0.0, 4.1) Å."}, "sites_and_saddles_in_RPBE": {"lowest site": {"place": "a long bridge, in the trough", "nearest_neighbours_A": "1 Co at 2.60, 1 Co at 2.66, 2 Co at 2.67", "height_over_the_clean_slab's_outermost_atom_A": 1.66, "most_displaced_atom_of_the_slab": "Co, by 0.04 Å", "adatom's_Bader_charge_e": 1.16, "adatom's_Hirshfeld_moment_muB_along_the_top_layer's": -0.07, "change_in_the_work_function_eV": -0.74, "atoms_around_the_adatom_A": "Mg 0.00 0.00 0.00; Co -1.19 0.00 -2.31; Co 1.36 0.00 -2.29; Co 0.09 2.08 -1.67; Co 0.09 -2.08 -1.67; Co -2.40 2.02 -1.63; Co -2.40 -2.03 -1.63; Co 2.58 2.03 -1.64; Co 2.58 -2.03 -1.64"}, "saddle of the hop in the easiest direction": {"energy_over_the_lowest_site_eV": 0.057, "place": "a hollow of the trough", "nearest_neighbours_A": "1 Co at 2.45, 2 Co at 2.90, 2 Co at 2.91", "height_over_the_clean_slab's_outermost_atom_A": 1.7, "most_displaced_atom_of_the_slab": "Co, by 0.13 Å", "adatom's_Bader_charge_e": 1.13, "adatom's_Hirshfeld_moment_muB_along_the_top_layer's": -0.07, "change_in_the_work_function_eV": -0.72, "adatom's_rough_share_of_the_motion_along_the_path": 0.94, "atoms_around_the_adatom_A": "Mg 0.00 0.00 0.00; Co 0.02 0.00 -2.45; Co -1.22 -2.03 -1.67; Co -1.22 2.03 -1.67; Co 1.25 -2.03 -1.66; Co 1.25 2.03 -1.66; Co -2.49 0.00 -2.28; Co 2.52 0.00 -2.28"}, "saddle of the hop in another direction": {"energy_over_the_lowest_site_eV": 0.673, "place": "a short bridge, on a row", "nearest_neighbours_A": "1 Co at 2.56, 1 Co at 2.58", "height_over_the_clean_slab's_outermost_atom_A": 2.17, "most_displaced_atom_of_the_slab": "Co, by 0.06 Å", "adatom's_Bader_charge_e": 0.86, "adatom's_Hirshfeld_moment_muB_along_the_top_layer's": 0.07, "change_in_the_work_function_eV": -0.85, "adatom's_rough_share_of_the_motion_along_the_path": 0.96, "atoms_around_the_adatom_A": "Mg 0.00 0.00 0.00; Co -1.25 0.00 -2.23; Co 1.31 0.00 -2.22; Co 0.03 -2.04 -2.76; Co 0.03 2.04 -2.76; Co -2.49 -2.05 -2.79; Co -2.49 2.05 -2.79; Co 2.55 -2.05 -2.79; Co 2.55 2.05 -2.79; Co 0.03 0.00 -4.31"}}, "clean_surface": {"work_function_eV": {"RPBE": 4.54, "r²SCAN+rVV10": 4.82}, "top_layer's_d_band_centre_from_the_Fermi_level_eV": {"RPBE": {"Co": -1.37}}, "largest_Hirshfeld_moment_of_an_atom_muB": {"RPBE": 1.88, "r²SCAN+rVV10": 1.96}}, "free_atom": {"moment_muB": {"RPBE": 0.0, "r²SCAN+rVV10": 0.0}}, "run_times": ["r²SCAN+rVV10 relaxation of a bulk metal in the DFT code (2 atoms): 14 s on 8 vCPUs (AMD EPYC).", "r²SCAN+rVV10 relaxation of a clean slab (64 atoms): 392 s on 16 vCPUs (AMD EPYC).", "RPBE relaxation of a bulk metal in the DFT code (2 atoms): 13 s on 8 vCPUs (AMD EPYC).", "RPBE relaxation of a clean slab, 2 runs (64 atoms): 38 to 169 s each on 16 vCPUs (AMD EPYC).", "search for sites and paths on the learned potential PET-OMat-S v1.0.0 (65 atoms): 61 s on 8 vCPUs (AMD EPYC).", "RPBE single points that steer the search in the DFT code, 3 runs (65 atoms): 13 to 19 s each on one H100.", "search for sites and paths on the learned potential PET-OMat-S v1.0.0, corrected to the DFT points so far, 3 runs (65 atoms): 93 to 163 s each on 8 vCPUs (AMD EPYC).", "RPBE points that settle a minimum, and its search for lower states, in the DFT code, 2 runs (65 atoms): 51 to 63 s each on one H100.", "RPBE points that settle a saddle, and its search for lower states, in the DFT code, 2 runs (65 atoms): 47 to 69 s each on one H100.", "RPBE single point of a clean slab, with the search for lower states, in the DFT code (64 atoms): 175 s on 16 vCPUs (AMD EPYC).", "RPBE states of a free atom in the DFT code (1 atoms): 7 s on 8 vCPUs (AMD EPYC).", "RPBE single points for the adatom's vibrations in the DFT code, 3 runs (65 atoms): 23 to 30 s each on one H100.", "r²SCAN+rVV10 single point of a clean slab, with the search for lower states, in the DFT code (64 atoms): 408 s on 16 vCPUs (AMD EPYC).", "r²SCAN+rVV10 states of a free atom in the DFT code (1 atoms): 47 s on 8 vCPUs (AMD EPYC).", "r²SCAN+rVV10 points that settle a minimum, and its search for lower states, in the DFT code (65 atoms): 34 s on one H100.", "r²SCAN+rVV10 points that settle a saddle, and its search for lower states, in the DFT code, 2 runs (65 atoms): 44 to 46 s each on one H100."]}